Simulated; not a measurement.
{"formula": "SrCu2GeSe4", "space_group": "I222", "property": "refractive index and optical absorption", "method": {"name": "r²SCAN by independent particles, moved to HSE06's gap, without excitons, local fields, phonons or spin–orbit coupling", "program": "dft"}, "notes": ["Optical spectrum by independent particles, in the DFT code with r²SCAN, without excitons, local fields, phonons or spin–orbit coupling. Every transition is moved up by 0.66 eV, which makes the least direct gap 0.76 eV, as in HSE06. That is also its band gap.", "Coordinates of k are in the reciprocal axes of the conventional cell.", "The remaining notes are on the crystal's structure and ground state.", "r²SCAN puts Cu's and Ag's filled d levels too high, so such a compound's gap is typically 0.6 to 1.1 eV too narrow, and can close."], "caution": "Some of these results are doubtful; see the notes after them.", "values": {"refractive_index_at_589_nm": null, "onset_of_direct_absorption_at_1_per_μm_eV": null}, "structure": {"cell": {"a": 6.567, "b": 7.32, "c": 8.049}, "sites": [["Sr", "2a", 0, 0, 0], ["Cu", "4j", 0, 0.5, 0.1637], ["Ge", "2c", 0, 0, 0.5], ["Se", "8k", 0.2125, 0.1836, 0.6707]], "relaxed_in": "r²SCAN", "starting_structure": "a calculated one from the Alexandria database"}, "ground_state": {"method": "r²SCAN", "program": "dft", "energy_above_hull_meV_per_atom": 58, "magnetic_order": "none"}, "notes_on_the_results": {"notes": ["The unshifted direct gap is under 0.15 eV. The dipoles grow as one over that gap, and a shift doesn't shrink them, so the absorption near the edge can be far too high. So none of the figures in these notes is given as a value.", "The transition across r²SCAN's least direct gap, at the zone-boundary point k = (0, 0, 1), is weak: its Kane energy 2|p|²/m is 0.08 eV, as a mean over polarisations (0.00 along a, 0.00 along b and 0.25 along c). The first one at that point whose mean Kane energy is 1 eV or more lies 2.02 eV higher.", "Averaged over polarisations, absorption reaches 1 per μm (10⁴ cm⁻¹) at 0.80 eV, which is 0.04 eV above the band gap of 0.76 eV, and 10 per μm at 2.59 eV. At 589 nm (2.10 eV) it is 2.3 per μm.", "Some polarisation reaches 1 per μm at 0.76 eV, and at 2.11 eV all of them do, a spread of 1.35 eV. By axis, it is first reached at 1.31 eV along a, 2.11 eV along b and 0.76 eV along c. In between, the strongest absorption falls back to 0.95 per μm, at 1.27 eV.", "Up to 8 eV, the mean ε₂, smoothed by 0.1 eV, has 5 peaks, of which the lowest in energy and the most prominent are 0.47 at 0.9 eV, 8.4 at 3.6 eV, 8.2 at 4.8 eV and 9.9 at 6.4 eV.", "With the ions held, the mean permittivity is 7.36 in the static limit, for a long-wave index of 2.71 and a birefringence of 0.177. At 589 nm the mean refractive index is 3.02 (3.16 along a, 3.03 along b and 2.87 along c), with a birefringence of 0.293. That photon's energy lies above the direct gap, so the index there is the real part of a complex one, and can change fast with the wavelength. The mean index rises by 0.2777 from 656 to 486 nm, for an Abbe number of 7.3, which doesn't count, since the crystal absorbs at or near those wavelengths.", "Sunlight (AM1.5G) offers 56.9 mA/cm² above the band gap of 0.76 eV, of which a film 500 nm thick on a mirror, with no reflection at its front, absorbs 38.2. With only the radiative loss of a perfect absorber with that gap, the film's efficiency would be 16.6%.", "The shift exceeds the gap that it corrects, so the strength of the absorption near the edge is uncertain.", "The remaining notes are on the crystal's structure and ground state.", "Another structure of this formula, one from the Materials Project in space group Ama2, lies 47 meV per atom below the crystal."], "on_the_method": {"known_error": "Our tests don't cover a spectrum that fails its checks."}}, "run_times": {"this_property": ["HSE06 single point, 2 runs (8 atoms, 96 k-points): 22 to 24 s each on 16 vCPUs (AMD EPYC).", "HSE06 single point with band energies (8 atoms, 96 k-points, bands at 5 k-points): 36 s on 16 vCPUs (AMD EPYC).", "r²SCAN single point with independent-particle optics (8 atoms, 7×7×7 k-mesh, 105 bands, k·p interpolation between the k-points): 1.7 min on 4 vCPUs (AMD EPYC).", "r²SCAN single point with independent-particle optics (8 atoms, 7×7×7 k-mesh, 1 k-point for the optics, 16 empty bands): 52 s on 4 vCPUs (AMD EPYC).", "Together these used 32 vCPU-minutes."]}}